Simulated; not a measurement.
{"film": "amorphous Ga–Zn oxide (Ga:Zn = 2:1)", "defect": "one added H", "series": "Added H atoms in amorphous Ga–Zn oxide (Ga:Zn = 2:1), from site to site", "method": "Plane-wave PAW DFT in our DFT code, at the one k-point (¼, ¼, ¼) and at the film's own fixed lattice. r²SCAN found the structures, with the middle of a smooth cutoff at 330 eV in the searches and then at 540 eV. HSE06, DD-PBE0 and HISS are single points at those structures, at 510 eV. DD-PBE0 has 1/ε∞ = 0.313 of exact exchange, by the film's calculated ε∞, and HISS is a double range-separated hybrid. An even number of electrons was relaxed without spin, and then tested for a lower magnetic state in r²SCAN, but in the hybrids only at saddles with a narrow gap. \"HSE06, relaxed\" is no single point, but has each structure converged again in HSE06. At each charge DFT relaxed starting structures about the site, and for a full shell that stayed there a learned potential proposed more. The lowest form at the site was taken, which needn't be the lowest in the cell. Where hops were searched, it then settled, step by step, into any lower minimum that it reaches with its electrons kept, either over less than 0.2 eV or, if that minimum is no hop away, by a way no higher than its lowest hop. Values are for the settled form unless they say otherwise. H was searched throughout one sphere, of radius 3.5 Å about an O, so its forms lie at different places. At +1 it's a hydroxyl. At −1 it was searched as H⁻ on metal, and separately as a hydroxyl beside two electrons that metals trap within 4.2 Å of the H, and a level takes the lower of those in each method unless it says otherwise. That second search mostly began by drawing two metals together as the O between them made way. It had no learned potential, hops or settling, so how fast its form arises is unknown, and charge 0 wasn't started from it. A formation energy has the Fermi level at the conduction edge, counts O from ½O₂ and H from ½H₂ at rest, and has Kumagai and Oba's correction for a charge's images. A level (q/q′) is the Fermi level at which those charges tie. Levels are counted from the same method's conduction edge in the perfect cell, with its atoms at rest, so a negative one is in the gap and a positive one in the band. That edge is at Γ, from a 2×2×2 mesh. Electrons that spread over more than a quarter of the atoms are the band's, and give no value. Atoms' shares and charges, lengths and harmonic wavenumbers are r²SCAN's. A free energy adds the ideal gas and three modes for each atom that comes or goes, and no other change in the film's vibrations or edges. To see whether the glass itself had relaxed, each full shell's form was undone, with any missing O put back in the best of up to 25 holes. A form one hop away wasn't, and may include such a gain. It's the end of one of the lowest few hops, and others may end lower. In, Ga and Zn count as bonded to O within 2.65, 2.35 and 2.5 Å, and to H within 2.45, 2.2 and 2.25. A bond to O is broken or made if it passes that by 0.15 Å on both sides. Coordinates are in Å from the O, the vacant site, the H or the middle of two H.", "film's_making": "The film is modelled by 8 cubic, periodic and stoichiometric cells of 168 atoms, with no surface and no hydrogen of their own. A learned potential cooled each from a melt, at 10 K/ps from 1,900 to 700 K, at no pressure. r²SCAN relaxed the cells to zero pressure, though a cube keeps a shear stress of about 1 GPa, and aged them: it put a vacancy (neutral, and +2) or a proton at each O, or a hydride beside each metal atom, relaxed, undid that and relaxed again, and kept any form that was over 0.04 eV lower with no O–O or metal–metal bond. A wider search can still find lower ones. A sputtered or ALD film isn't made so, and its structure may differ.", "known_errors": "At 34 sites r²SCAN's search was repeated with twice the effort and another seed. Of their 60 forms, 49 kept their energy within 0.05 eV. Seven came out lower, by up to 0.4 eV (about 30% of r²SCAN's gap), and four higher, by up to 0.75. Forms in five compositions were relaxed again in cells eight times as large, in r²SCAN at the lower cutoff and with no new search. Some bare vacancies then gave their electrons to the band, and fell by 0.4 to 1.5 eV (30% of r²SCAN's gap or more), so the small cell can hold forms that a film wouldn't. They were all three neutral ones whose filled level lay within 0.3 eV of the conduction edge, three of 13 from there to 0.7, and seven of nine at +1 within 0.6, but none of 13 deeper forms. With electrons kept at the defect, 39 levels moved by 0.05 eV (root mean square; 4% of that gap), and 81 formation energies by 0.06, but 20 others, in which more than five atoms move over 0.5 Å, by 0.18 (15%). At the same structures, 16 r²SCAN levels differed in VASP by 0.04 eV, and 40 formation energies by 0.07 (root mean squares; 3 and 5% of the gap). From each method's conduction edge, 29 levels lay on average 0.57 eV higher in r²SCAN than in the RPA with G₀W₀'s edge, and 0.40 higher in HSE06 (19 and 14% of G₀W₀'s gap). DD-PBE0's and HISS's differed from the RPA's by 2 and 5% of it (root mean squares), though their gaps are 17% wider. Those tests were made before the hydroxyl was searched at −1. With about twice the starts its energy stayed within 0.05 eV at 17 of 24 sites, fell at six, by up to 0.3 eV (about 25% of r²SCAN's gap), and rose at one, by 0.4. A site then also starts from the whole cell's other minima, which lowered about one in eight, by a median of 0.3 eV and up to 1.2. Others may be missed by as much. In cells eight times as large, 20 forms with two electrons trapped beside one H were relaxed again too. Five of the nine whose filled level lay over r²SCAN's conduction edge or within 0.3 eV of it gave them to the band, but none of 11 deeper ones. With their electrons kept, their levels moved by 0.05 eV (root mean square; 3% of r²SCAN's gap). With the hydroxyl, 13 r²SCAN levels differed in VASP by 0.02 eV (2% of the gap), and 11 lay on average 0.57 eV over the RPA's, HSE06's 0.36 over, DD-PBE0's 0.04 under and HISS's 0.06 over (19, 12, 1 and 2% of G₀W₀'s gap). The correction for images puts its whole charge at the H, which by a model of two point charges lowers its level by about 0.02 eV.", "lab_check": "We found no measured thermodynamic level or formation energy of this defect in an amorphous film, so those and their trends with composition are unchecked. r²SCAN and HSE06 make H a shallow donor in crystalline ZnO, In₂O₃ and β-Ga₂O₃, as H or muonium is observed to be, while DD-PBE0 and HISS put its (+1/−1) level 0.3 eV under β-Ga₂O₃'s conduction edge. In dense amorphous InGaZnO₄ each method makes the lowest H⁺ stabler than the lowest H⁻ up to the conduction edge, in all eight cells, and in HSE06 no neutral atom was stable at any of 58 sites, as measured carriers and muons imply. A hydroxyl beside two trapped electrons, which was searched after that check, is stabler than the cell's lowest H⁺ at the edge in one of them in DD-PBE0 and HISS, and in none in r²SCAN or HSE06. With no bar set, H⁻'s filled level there (at the 50 or so sites where it stood out from the valence band) was on average 27% shallower in HSE06 than a measured state that grows with H but may be OH's, and 3 to 6% deeper in HISS and DD-PBE0. Five of hydrogen's harmonic wavenumbers in crystalline ZnO and In₂O₃ were 5.3% from measured ones in r²SCAN (root mean square, with the stretches' anharmonicity taken out), which just misses our bar of 5%. HSE06's gap of amorphous InGaZnO₄ is 21% under measured ones, and DD-PBE0's and HISS's are 8 to 9% over.", "cell": {"atoms": "Ga48 Zn24 O96", "side_Å": 12.77, "film's_density_g/cm³": 5.08}, "site": "cell 2, site 87, an O that was chosen at random, apart from its cell's others", "cell's_gap_eV": {"r²SCAN": 1.55, "HSE06": 2.74, "DD-PBE0": 4.08, "HISS": 3.7, "HSE06, relaxed": 2.79}, "calculated_static_permittivity_in_the_correction": 10.4, "charges": [{"charge": "+1", "starting_structures": "56, of which 9 went to another place or bonding", "hydrogen_is": "a hydroxyl", "hydrogen": [{"nearest_O_Å": 0.983, "next_O_Å": 2.01, "between_those_O_Å": 2.98, "nearest_O's_metals": "Ga at 1.94 Å (5 O), Ga at 2.01 Å (5 O)", "Bader_charge_e": 0.61}], "from_the_chosen_site_Å": 1.4, "film's_change": {"furthest_move": "Zn by 2.05 Å", "move_over_0.5_Å": "2 Zn, 4 O and 1 Ga", "bonds_broken": "2 Ga–O and 4 Zn–O", "bonds_made": "4 Ga–O and 4 Zn–O"}, "atoms_within_3.5_Å_xyz": "H 0.00 0.00 0.00; O 0.56 0.77 -0.24; O -1.16 -1.44 0.79; Ga -0.48 2.38 0.01; Ga 2.15 0.72 1.00; O 1.11 -0.06 2.33; Zn -2.53 -0.27 1.19; Zn 0.19 -1.77 2.23; O -2.18 1.87 0.72; Zn -0.10 1.32 2.97; O -1.62 2.30 -1.67; O 0.07 2.85 1.79", "H's_wavenumbers_cm⁻¹": [3406, 1121, 834], "formation_energy_eV": {"r²SCAN": -0.65, "HSE06": -0.42, "DD-PBE0": 0.09, "HISS": -0.09, "HSE06, relaxed": -0.39}, "of_which_the_images'_correction_in_r²SCAN_eV": 0.15}, {"charge": "0", "searched_without": "any start from the hydroxyl beside trapped electrons, which with one electron may be a form too, and the lowest", "starting_structures": "2, of which 1 trapped their charge elsewhere in the film and 1 gave electrons to the conduction band", "no_form": "r²SCAN found none here, and the hybrids weren't tried."}, {"charge": "−1", "searched_as": "H⁻ on metal", "starting_structures": "45, of which 7 went to another place or bonding and 3 gave electrons to the conduction band", "hydrogen_is": "H on metal", "hydrogen": [{"nearest_O_Å": 2.472, "its_metals": "Zn at 1.58 Å (2 O), Zn at 1.69 Å (3 O)", "Bader_charge_e": -0.41}], "from_the_chosen_site_Å": 2.17, "film's_change": {"furthest_move": "O by 0.87 Å", "move_over_0.5_Å": "5 O, 2 Zn and 1 Ga", "bonds_broken": "1 Ga–O and 4 Zn–O", "bonds_made": "3 Ga–O and 2 Zn–O"}, "atoms_within_3.5_Å_xyz": "H 0.00 0.00 0.00; Zn 0.16 0.11 1.57; Zn 0.90 -1.22 -0.75; Zn -2.08 -0.45 -1.12; O -0.66 -1.58 -1.78; O -2.57 0.51 0.55; O 2.28 -0.06 -1.45; O 1.37 1.58 1.79; Zn 1.48 1.64 -1.66; O -0.93 2.80 0.38; O -0.19 2.11 -2.33; O -0.39 -0.84 3.02; O 1.91 -2.58 0.17", "H's_wavenumbers_cm⁻¹": [1766, 1081, 548], "formation_energy_eV": {"r²SCAN": 0.15, "HSE06": -0.04, "DD-PBE0": -0.6, "HISS": -0.45, "HSE06, relaxed": -0.06}, "of_which_the_images'_correction_in_r²SCAN_eV": 0.11}, {"charge": "−1", "searched_as": "a hydroxyl beside two trapped electrons", "starting_structures": "91, of which 9 gave electrons to the conduction band, 17 went to another place or bonding and 11 trapped their charge elsewhere in the film. The structure given was relaxed from a minimum of another search in this cell", "hydrogen_is": "a hydroxyl", "hydrogen": [{"nearest_O_Å": 0.968, "next_O_Å": 2.59, "between_those_O_Å": 2.83, "nearest_O's_metals": "Zn at 1.99 Å (4 O), Zn at 2.04 Å (5 O), Zn at 2.17 Å (5 O)", "Bader_charge_e": 0.54}], "trapped_electrons": {"of_the_highest_filled_level": "Zn with 3 O has 20% (and gains 0.62 e), Zn with 3 O has 19% (and gains 0.48 e)", "closest_of_those_metals": "Zn–Zn at 2.41 Å, against 3.30 in the perfect film"}, "from_the_chosen_site_Å": 2.26, "film's_change": {"furthest_move": "O by 3.11 Å", "move_over_0.5_Å": "4 O, 2 Zn and 1 Ga", "bonds_broken": "1 Ga–O and 6 Zn–O", "bonds_made": "3 Ga–O and 5 Zn–O"}, "atoms_within_3.5_Å_xyz": "H 0.00 0.00 0.00; O 0.03 0.06 -0.97; Zn -0.42 0.47 2.24; O 1.70 1.92 0.35; Zn 1.17 -1.19 -2.02; Zn -1.71 -0.23 -2.00; Zn 1.46 1.56 -1.60; Zn -1.25 -1.72 1.71; O -2.68 0.93 -0.67; O -0.97 2.34 1.72; O -0.30 -3.16 0.72; Ga -2.25 2.38 0.31; O 2.18 -2.45 -0.99; Ga 0.51 3.29 0.86; O -0.33 -1.22 -3.21; O -0.85 3.33 -0.55; O 1.73 0.85 2.90", "H's_wavenumbers_cm⁻¹": [3620, 733, 602], "trapped_electrons'_Kohn–Sham_level_eV": {"r²SCAN": -0.94, "HSE06": -1.65, "DD-PBE0": -2.81, "HISS": -2.22}, "formation_energy_eV": {"r²SCAN": 0.15, "HSE06": 0.05, "DD-PBE0": -0.39, "HISS": 0.04}, "of_which_the_images'_correction_in_r²SCAN_eV": 0.08, "relaxed_at_+1,_in_r²SCAN_at_the_lower_cutoff": {"over_the_form_given_at_+1_eV": 0.41, "film's_furthest_atom_from_its_first_place_Å": 0.97}}], "level_(+1/−1)_from_the_conduction_edge_eV": {"r²SCAN": 0.4, "HSE06": 0.19, "DD-PBE0": -0.35, "HISS": -0.18}, "that_level_with_each_form_at_−1_eV": {"searched as H⁻ on metal": {"r²SCAN": 0.4, "HSE06": 0.19, "DD-PBE0": -0.35, "HISS": -0.18, "HSE06, relaxed": 0.17}, "searched as a hydroxyl beside two trapped electrons": {"r²SCAN": 0.4, "HSE06": 0.23, "DD-PBE0": -0.24, "HISS": 0.07}}, "stable_charge_at_the_conduction_edge,_before_any_hop": {"r²SCAN": "+1", "HSE06": "+1", "DD-PBE0": "−1", "HISS": "−1"}, "those_methods_agree_on_it": false, "notes": ["At charge +1, the film doesn't go back once the defect is undone, but in r²SCAN stays 0.43 eV over where it began.", "In the first form at −1, the film doesn't go back once the defect is undone, but in r²SCAN stays 0.08 eV over where it began.", "In the second form at −1, relaxing in HSE06 led to another structure, with a move of 0.6 Å, so that has no value.", "In the second form at −1, the film doesn't go back once the defect is undone, but in r²SCAN stays 0.19 eV over where it began."], "note_on_the_runs": "A run of rough relaxations has up to four, with the time of all and the steps of the longest.", "run_times": ["rough r²SCAN relaxations of a search, in our DFT code, 59 runs (168 to 169 atoms): 57 to 2,818 s each on 4 vCPUs (AMD EPYC, AMD EPYC 9755, Intel Xeon).", "relaxations with a learned potential, and not DFT, 2 runs (169 atoms): 5 to 6 s each on one shared H100.", "r²SCAN relaxation and single point, in our DFT code, 7 runs (168 to 169 atoms): 152 to 563 s each on 8 vCPUs (AMD EPYC, AMD EPYC 9755, Intel Xeon).", "single points in HSE06, DD-PBE0, HISS, with the search for lower states, in our DFT code, 3 runs (169 atoms): 38 to 44 s each on one H100.", "HSE06 relaxation and single point, in our DFT code, 3 runs (169 atoms): 25 to 28 s each on one H100.", "r²SCAN force constants by finite differences, in our DFT code, 3 runs (169 atoms): 155 to 798 s each on 8 vCPUs (AMD EPYC, AMD EPYC 9755, Intel Xeon).", "the molecule H₂ in each method, in our DFT code (2 atoms): 56 s on one H200.", "single points in HSE06, DD-PBE0, HISS, with the search for lower states, in our DFT code (168 atoms): 1,977 s on 16 vCPUs (Intel Xeon).", "HSE06 relaxation and single point, in our DFT code (168 atoms): 327 s on 16 vCPUs (AMD EPYC).", "single points in r²SCAN, HSE06, DD-PBE0, HISS, with the search for lower states, in our DFT code (168 atoms): 2,506 s on 32 vCPUs (AMD EPYC).", "single points in HSE06, with the search for lower states, in our DFT code (168 atoms): 42 s on one H100."]}